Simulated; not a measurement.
{"formula": "Fe13Ga3", "space_group": "Amm2", "property": "pair of antisites", "of": {"defect": "Fe and Ga on each other's sites", "charge": 0}, "method": {"name": "r²SCAN supercell, relaxed in a fixed cell", "program": "dft", "known_error": "It wasn't checked against measurement; in our tests larger cells changed it by up to 0.52 eV, and may change it by more where the two atoms aren't neighbours or leave their sites."}, "notes": ["Two nearby atoms of unlike elements, from among Fe and Ga, were exchanged in a ferromagnetic supercell of 64 atoms that repeats every 10.0 Å, and all atoms were relaxed in the fixed cell.", "An element's sites are numbered in the order in which the structure lists them.", "The remaining notes are on the crystal's structure and ground state.", "r²SCAN puts the magnetic metals Cr, Fe and Co too low in energy beside many of their compounds, so one that has been made can seem unstable, most of all where that element is among its competing phases.", "r²SCAN can give a metal moments that are too large, or that the real one lacks, and can choose the wrong order."], "caution": "Some of these results are doubtful; see the notes after them.", "values": {"energy_to_exchange_two_nearby_atoms_eV": 0.05}, "structure": {"cell": {"a": 8.188, "b": 5.702, "c": 8.298}, "sites": [["Fe", "2a", 0, 0, 0], ["Fe", "2a", 0, 0, 0.4878], ["Fe", "2b", 0.5, 0, 0.0238], ["Fe", "4c", 0.253, 0, 0.7493], ["Fe", "4d", 0, 0.2341, 0.7438], ["Fe", "4e", 0.5, 0.2523, 0.2801], ["Fe", "8f", 0.2474, 0.2495, 0.9964], ["Ga", "2b", 0.5, 0, 0.5345], ["Ga", "4c", 0.2446, 0, 0.2435]], "relaxed_in": "r²SCAN", "starting_structure": "a calculated one from the Alexandria database"}, "ground_state": {"method": "r²SCAN", "program": "dft", "energy_above_hull_meV_per_atom": 15, "magnetic_order": "ferromagnetic"}, "notes_on_the_results": {"notes": ["Those differ slightly, which adds to the error of any difference between the runs, and can by itself fail a check.", "The cheapest pair is Fe5–Ga2 (2.51 Å), whose exchange takes 0.05 eV.", "The mean distance to the atoms that were nearest to each site goes from 2.52 to 2.56 Å with Ga on Fe5's site (8 Fe and 1 Ga, which end at 2.47 to 2.67 Å) and from 2.55 to 2.53 Å with Fe on Ga2's site (8 Fe and 1 Ga, which end at 2.46 to 2.86 Å).", "The exchanged atoms' moments: Fe +2.7 μB, against +2.8 on its own site. Each is counted in a sphere whose size follows the atom's shortest bond, so part of a change can come from that. It changes the crystal's net moment by −0.22 μB.", "A learned potential (PET-OMat) gave DFT its first guesses, and found no other low minimum by pushing the atoms around this pair, leaving aside any in which it goes back. Also relaxed: Fe6–Ga1 (2.48 Å), 0.03 eV higher; Fe5–Ga1 (4.99 Å), 0.04 eV higher; Fe5–Ga1 (4.64 Å), 0.06 eV higher; Fe2–Ga1 (4.11 Å), 0.07 eV higher; Fe1–Ga1 (5.63 Å), 0.07 eV higher; Fe1–Ga2 (2.84 Å), 0.08 eV higher; Fe2–Ga2 (2.85 Å), 0.08 eV higher; Fe1–Ga1 (5.00 Å), 0.09 eV higher; Fe7–Ga2 (2.50 Å), 0.10 eV higher; Fe7–Ga1 (2.53 Å), 0.10 eV higher; Fe7–Ga2 (2.54 Å), 0.16 eV higher; Fe6–Ga1 (2.55 Å), 0.20 eV higher; and 5 more. Part of that comparison is only on the relaxation's coarser k-points."]}, "run_times": {"this_property": ["The learned potential PET-OMat, relaxations of a supercell with an antisite pair (64 atoms, 18 defect positions): 45 s on 16 vCPUs (AMD EPYC).", "r²SCAN relaxation in a fixed cell, 19 runs (64 atoms, 3×3×3 k-mesh, spin-polarised, 4 steps): 1.9 to 4.1 min each on 16 vCPUs (AMD EPYC), summing to 58 min.", "r²SCAN single point, 28 runs (spin-polarised): from 58 s (16 atoms, 768 k-points) to 15 min (64 atoms, 192 k-points) on 16 vCPUs (AMD EPYC), summing to 2.9 h.", "r²SCAN single point (16 atoms, 108 k-points, spin-polarised): 42 s on 4 vCPUs (AMD EPYC).", "r²SCAN single point (64 atoms, 3×3×3 k-mesh, spin-polarised): 16 min on 16 vCPUs (AMD EPYC).", "r²SCAN single point (64 atoms, 3×3×3 k-mesh, spin-polarised): 17 min on 32 vCPUs (AMD EPYC).", "r²SCAN single point, with its SCF unconverged (64 atoms, 3×3×3 k-mesh, spin-polarised): 39 min on 16 vCPUs (AMD EPYC).", "Together these used 86 vCPU-hours.", "Its runs, timed or not, include those on the perfect crystal."]}}